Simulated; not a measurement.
{"formula": "RuZn8", "space_group": "I4/mmm", "property": "magnetic moments under pressure", "method": {"name": "r²SCAN, from cells of slightly less and more volume with the shape and atoms relaxed, at 0 K", "program": "dft", "known_error": "In our tests of r²SCAN on three strongly magnetic metals, the net moment's fall with pressure was within 12% of the measured one in two of them, but three times too small in YFe₂, and in 29 crystals whose d ln m/d ln V was 1 or more, another meta-GGA found no magnetic order in half, and typically differed by a factor of two in the rest."}, "caution": "Some of these results are doubtful; see the notes after them.", "values": {"log_moment_slope_with_log_volume": null, "hydrostatic_bulk_modulus_GPa": null}, "structure": {"cell": {"a": 8.309, "c": 3.592}, "sites": [["Ru", "2a", 0, 0, 0], ["Zn", "8h", 0.3343, 0.3343, 0], ["Zn", "8i", 0.3322, 0, 0]], "relaxed_in": "r²SCAN", "starting_structure": "a calculated one from the Alexandria database"}, "ground_state": {"method": "r²SCAN", "program": "dft", "energy_above_hull_meV_per_atom": 98, "magnetic_order": "antiferromagnetic", "kind_of_order_is_decided_in_this_method": false}, "notes_on_the_results": {"notes": ["Under pressure the cell's shape doesn't follow smoothly, so the numbers that follow may be far off, and don't count as results. With 2% less and more volume (steps of 0.02 in ln V), and the shape and atoms relaxed, in the same magnetic order, the pressure changes by +2.43 and −2.19 GPa, which is a bulk modulus of 115 GPa. Each 1% of volume changes a by 0.40% and c by 0.19%. The integral of the spin density's size, which is 0.06 μB per atom, changes by −2.47% when squeezed and by +2.26% when stretched, so d ln m/d ln V is 1.18.", "The remaining notes are on the crystal's structure and ground state.", "The magnetic order is undecided, since the lowest states are too close to rank with confidence. DFT often gives a metal weak moments that the real one lacks, so this one's may not be real.", "The ground state leaves out spin–orbit coupling, which is strong on Ru, and can change or remove the moments, and with them the order and any gap."]}, "run_times": {"this_property": ["r²SCAN relaxation in a fixed cell, 7 runs (18 atoms, 350 k-points, spin-polarised): from 18 s (1 step) to 48 s (3 steps) on 16 vCPUs (Intel Xeon), summing to 3.9 min."]}}